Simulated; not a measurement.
{"formula": "SrCO3", "space_group": "Pnma", "property": "the elastic constants, and the bulk, shear and Young's moduli, in a hybrid", "method": {"name": "small strains in a hybrid, starting from the crystal as relaxed in HSEsol", "program": "dft", "run_in": "HSEsol", "as_run": ["The DFT code strained the relaxed crystal in HSEsol. Its stresses are corrected for a coarse k-mesh by runs of r²SCAN."], "by_quantity": ["bulk modulus: HSEsol, Hill's mean"], "in_general": "The crystal is strained slightly along each independent direction, in the hybrid that relaxed it and its own magnetic order. Each cell's atoms are relaxed on a coarse k-mesh, and r²SCAN's change of stress on a fine one corrects for that, except in a magnetic or correlated insulator, or where a strain nearly closes r²SCAN's gap. The moduli are Hill's means at 0 K. The DFT code relaxes the crystal and each strained cell's atoms, and gives the stresses. Our own scripts combine them and fit the constants."}, "notes": ["The DFT code strained the relaxed crystal in HSEsol. Its stresses are corrected for a coarse k-mesh by runs of r²SCAN."], "values": {"bulk_modulus_in_GPa": 66, "shear_modulus_in_GPa": 34, "Young's_modulus_in_GPa": 87}, "structure": {"cell": {"a": 5.953, "b": 5.066, "c": 8.355}, "sites": [["Sr", "4c", 0.2438, 0.25, 0.084], ["C", "4c", 0.0854, 0.25, 0.742], ["O", "4c", 0.0941, 0.25, 0.5895], ["O", "8d", 0.0864, 0.0318, 0.8188]], "relaxed_in": "HSEsol", "starting_structure": "a measured one from the Crystallography Open Database"}, "notes_on_the_results": {"notes": ["Elastic constants in GPa (atoms relaxed under strains of about 1%, x along a and y in the plane of a and b): C₁₁ = 78.0, C₁₂ = 34.9, C₁₃ = 45.3, C₂₂ = 159, C₂₃ = 57.5, C₃₃ = 113, C₄₄ = 39.6, C₅₅ = 36.6, C₆₆ = 28.0.", "A polycrystal, by Hill's mean: bulk modulus 66.1 GPa, shear modulus 33.8 GPa, Young's modulus 86.5 GPa, Poisson's ratio 0.28.", "Held at the hybrid's lattice and not its own, and with its atoms relaxed, r²SCAN gives a bulk modulus of 73.4 GPa and a shear modulus of 34.1 GPa."]}, "run_times": {"this_calculation": ["r²SCAN relaxation in a fixed cell for the elastic constants, 7 runs (20 atoms, 72 k-points): from 7 s (5 steps) to 15 s (6 steps) on 16 vCPUs (AMD EPYC), summing to 68 s.", "HSEsol relaxation in a fixed cell for the elastic constants, 6 runs (20 atoms, 18 k-points): from 77 s (6 steps) to 2.2 min (7 steps) on 16 vCPUs (AMD EPYC), summing to 10 min.", "r²SCAN single point for the elastic constants, 12 runs (20 atoms): from 6 s (18 k-points) to 11 s (72 k-points) on 4 vCPUs (AMD EPYC), summing to 1.7 min.", "Together these used 3.2 vCPU-hours."]}}